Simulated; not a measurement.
{"property": "capture of carriers at a defect's level", "host": "Hf₀.₅Zr₀.₅O₂ in hafnia's polar orthorhombic form, with Hf and Zr in alternate (001) planes", "formula": "HfZrO4", "space_group": "Pc", "defect": "C on a site of O next to Ti on a site of Hf", "symbol": "C_O–Ti_Hf", "level": "(+2/+1)", "lies_on": "site 2 of O's 4 kinds (2 Hf and 1 Zr at a mean 2.11 Å in the crystal)", "series": ["Capture at the levels of C_O–Ti_Hf in Hf₀.₅Zr₀.₅O₂ in hafnia's polar orthorhombic form, with Hf and Zr in alternate (001) planes", "Capture at the (+2/+1) level of C_O in Hf₀.₅Zr₀.₅O₂ in hafnia's polar orthorhombic form, with Hf and Zr in alternate (001) planes, alone and with a neighbouring defect", "Capture at the (+2/+1) level of Ti_Hf in Hf₀.₅Zr₀.₅O₂ in hafnia's polar orthorhombic form, with Hf and Zr in alternate (001) planes, alone and with a neighbouring defect"], "method": "Every value is calculated by DFT, and not measured, in our plane-wave PAW DFT code. Each is under its method's name: the screened hybrid HSE06; DD-r²SCAN, which is r²SCAN with a share of 1/ε∞ = 0.205 of unscreened exact exchange; the middle-range hybrid HISS; or plain r²SCAN, whose gap is too narrow. The cell has 144 sites, on r²SCAN's lattice, with one mean-value k-point and smooth cutoffs centred on 510 eV (HSE06 and HISS) and 540 eV (DD-r²SCAN and r²SCAN). Each charge's start came from a search of many sites, shapes and spins in r²SCAN and HSE06, on an earlier build. HSE06 relaxed those starts. To find two states that a downhill path joins, one charge's structure is then given the other charge and relaxed. Each method relaxed both states at those spins, and followed each along the line through the minima, with closed shells kept unpolarised. Lower electronic states were searched for at both minima's structures, and not at the other points. The points take a looser SCF tolerance than the default, which moved a test's energy by under 0.2 meV. Where the carrier leaves its orbital on the defect, the difference of the two curves is extended as a straight line. Levels have Kumagai and Oba's correction (Phys. Rev. B 89, 195205), and count from that method's own band edges. The ions beyond the cell are added, as a second vibration that a point charge displaces, to the relaxation energies, Huang–Rhys factors, light, barriers and cross-sections. Cross-sections follow Alkauskas, Yan and Van de Walle (Phys. Rev. B 90, 075202), on each method's anharmonic curves. All take HSE06's electron–phonon coupling with the bands within 26 meV of the edge, uncorrected for the cell's charge, and a point charge's Sommerfeld factor at HSE06's harmonic mean mass. That analysis is by our own code. There is no spin–orbit coupling, dispersion term, vibrational entropy or narrowing of the gap by vibrations.", "lab_check": {"result": "This kind missed most of the marks that were set before it was compared with measurements. Only its levels passed. The figures are HSE06's, mostly for Si, Ge and GaN, and no gate oxide or silicon nitride was checked.", "levels": "Passed in HSE06 and DD-r²SCAN, and missed in the other two. 55 of 57 were found, and missed by 0.13 eV on average (10% of the gap), and by up to 0.67. DD-r²SCAN's missed by 0.13, HISS's by 0.18 and r²SCAN's by 0.28. Differences within a host missed by 0.14 eV, which is 90% of their mean size, though those over 0.2 eV had the right sign in 93% of pairs. The only three in oxides (Ga₂O₃ and ZnO) were all about 0.4 eV too shallow (34 to 71% of their depth). HSE06's gaps of GaN and AlN are 8% too narrow, and the other hybrids' 5 to 16% too wide. Oxides' gaps may be further off.", "relaxation_energies": "Missed. 20 were too large by 0.17 eV on average (53% of the measured mean), as an offset and not a factor, and the other hybrids' were larger still. In GaN about 0.07 eV of that comes from how the measured ones are defined. Changes within a host were good to 28%, and those over 0.1 eV had the right sign in 96% of pairs. Ten phonon energies were 37% too low, largely as they leave out the ions beyond the cell.", "light": "Missed. All 16 energies were too low, by 0.45 eV on average (17%; DD-r²SCAN's missed by 12% and HISS's by 11%) and by up to 1.3 in ZnO, though changes over 0.2 eV within a host all had the right sign. Ten widths in GaN were within 11% on average, but their order was unreliable.", "cross_sections": "Missed badly. 30 of 44 got a value. The 16 that release under three times their relaxation energy were off by a median factor of 10, and by up to 10⁵. The other 14 were off by a median factor of about 6,000, and by up to 10¹⁰ or more, nearly all too low, as were all 7 at attractive centres.", "barriers": "Missed. The cross-sections' own had a value for only 11, which missed by 0.02 eV on average, or as much as their size. Of the 16 classical barriers on the curves, 8 were under 0.1 eV, and the rest were 0.12 to 2.3 eV. So a high barrier or a small cross-section here doesn't show that the real capture is slow."}, "known_error": "A random sample, of 69 levels of 25 defects, was repeated in HSE06 in a cell about twice as large, at one k-point. In gaps over 2 eV the levels moved by 0.3% of the gap on average, the relaxation energies by 1.5% of their mean and the barriers by 5% of theirs. In narrower gaps those were 1.3%, 7% and 27%, the last mostly in a few cases. Cross-sections typically moved under twofold, but at worst by over 10⁵ (in Ge). By the later, fuller set of those repeats, about one in nine distances between the minima, and one in seven Huang–Rhys factors, moved by 10% or more. Searching 26 crossings in all coordinates changed their barriers by about 20% of their mean, and lowered 5 by over 0.1 eV. In a small cell, VASP's HSE06 repeated 172 sums of the two relaxation energies to 0.3% of their mean in the wider gaps, and to 0.5% in the narrower. In one more it ended in another electronic state, and was 55% higher. A barrier that rests on an extended curve is rough. Searching 61 defects again, with three times the random moves, found a lower state at 7 of their 183 stable charges (4%).", "definitions": "Q is the mass-weighted distance along the straight line from the higher charge's minimum (x = 0) to the lower's (x = 1). A charge's relaxation energy is its energy at the other's structure above its own minimum. Its phonon energy is from the cell's curvature along Q about that minimum, and its Huang–Rhys factor counts the phonons in its relaxation. A barrier on the curves is the least classical energy at which the two states meet, with the carrier at its band's edge. Tunnelling or a crossing off the line can make a real activation energy far lower, and a repulsive centre's field adds to it. Marcus's is (released − λ)²/4λ, for the mean relaxation energy λ, where the two are within twofold. A capture is inverted if it releases more than the final charge's relaxation energy. Light's energies are vertical ones, between the level and that band's edge. They're given where they lie in the gap and both charges keep the carrier on the defect, and don't show that it glows. A width is at half height, for a Gaussian. It takes one vibration along the line for all those in the cell, and so is narrower than they would give wherever soft and stiff ones both take part. A cross-section is for direct capture by many phonons alone, into one final structure, and is the coefficient over √(3kT/m), with the density-of-states mass. It leaves out capture through excited or hydrogen-like states, other vibrations, Auger capture and light, so a real one can be far larger. The carrier is taken to be in its band, though many oxides trap holes by themselves. A host's atom between the sites, with an empty site beside it, has sometimes just swung aside by about 1 Å, with its bonds whole. A small v is a vacancy.", "notes_with_values_in_HSE06_unless_they_name_another_method": ["In this host HSE06 traps a hole with no defect, about 0.35 eV from its band's edge. So a defect binds one only by as much as its level is deeper than that.", "Some of these results are doubtful; see the notes after them."], "band_gap_eV": {"HSE06": 5.62, "DD-r²SCAN": 6.33, "HISS": 6.49, "r²SCAN": 4.47}, "level_above_valence_band_eV": {"HSE06": 3.56, "DD-r²SCAN": 3.78, "HISS": 4.18, "r²SCAN": 2.59}, "distance_between_the_minima_u½Å": {"HSE06": 4.79, "DD-r²SCAN": 4.75, "HISS": 4.78, "r²SCAN": 4.71}, "longest_move_of_an_atom_Å": {"HSE06": 0.78, "DD-r²SCAN": 0.77, "HISS": 0.78, "r²SCAN": 0.76}, "part_of_each_relaxation_energy_from_ions_beyond_the_cell_eV": 0.29, "states": [{"charge": 2, "net_spin_μB": 0, "structure_in_HSE06": "One C lies between the sites, with 2 O at 1.44 to 1.45 Å, 1 Ti at 1.95 Å and 1 Hf at 2.33 Å. One Ti lies 0.39 Å from a 7-fold site of Hf, with 6 O at 1.94 to 2.20 Å and 1 C at 1.95 Å. A 3-fold site of O is empty, 1.24 Å from the C and 2.39 Å from the Ti. Those two atoms are 1.95 Å apart.", "relaxation_energy_eV": {"HSE06": 2.1, "DD-r²SCAN": 2.09, "HISS": 2.27, "r²SCAN": 1.85}, "phonon_energy_meV": {"HSE06": 76, "DD-r²SCAN": 75, "HISS": 81, "r²SCAN": 70}, "Huang_Rhys_factor": {"HSE06": 27.0, "DD-r²SCAN": 27.0, "HISS": 28.0, "r²SCAN": 26.0}}, {"charge": 1, "net_spin_μB": 1, "structure_in_HSE06": "One C lies 0.59 Å from a 3-fold site of O, with 1 O at 1.37 Å, 1 Ti at 2.02 Å, 1 Hf at 2.29 Å and 2 Zr at 2.59 to 2.94 Å. One Ti lies 0.37 Å from a 7-fold site of Hf, with 6 O at 1.95 to 2.33 Å and 1 C at 2.02 Å. Those two atoms are 2.02 Å apart. Of the host's other atoms, these have drawn apart: Hf–O from 2.14 to 3.06 Å.", "relaxation_energy_eV": {"HSE06": 1.65, "DD-r²SCAN": 1.77, "HISS": 1.51, "r²SCAN": 1.68}, "phonon_energy_meV": {"HSE06": 36, "DD-r²SCAN": 37, "HISS": 38, "r²SCAN": 35}, "Huang_Rhys_factor": {"HSE06": 41.0, "DD-r²SCAN": 44.0, "HISS": 36.0, "r²SCAN": 43.0}}], "electron_capture": {"reaction": "C_O–Ti_Hf(+2) + e⁻ → C_O–Ti_Hf(+1)", "centre": "attractive", "energy_released_eV": {"HSE06": 2.06, "DD-r²SCAN": 2.55, "HISS": 2.32, "r²SCAN": 1.88}, "barrier_rests_on_an_extended_curve_in": "DD-r²SCAN and HISS", "barrier_on_the_curves_eV": {"DD-r²SCAN": 0.03, "HISS": 0.04, "r²SCAN": 0.03}, "Marcus's_barrier_eV": {"HSE06": 0.0, "DD-r²SCAN": 0.05, "HISS": 0.02, "r²SCAN": 0.0}, "emitted_light_eV": {"HSE06": 0.41, "DD-r²SCAN": 0.78, "HISS": 0.81, "r²SCAN": 0.2}, "absorbed_light_that_frees_the_carrier_eV": {"HSE06": 4.15, "DD-r²SCAN": 4.63, "HISS": 4.59, "r²SCAN": 3.73}, "doubts_on_the_cross_section": "A value over 2.4e-14 cm² passes what s-wave scattering allows at 300 K, so it only shows that the capture is very fast.", "direct_multiphonon_cross_section_at_300_K_cm²": {"HSE06": 1.9e-13, "DD-r²SCAN": 9.2e-13, "HISS": 5.6e-13, "r²SCAN": 1.1e-12}, "its_range_among_the_hybrids_in_decades": 0.7, "in_HSE06": {"coupling_eV_per_u½Å": 0.037, "coupling_taken_at": "C_O–Ti_Hf(+1)", "Sommerfeld_factor_at_300_K": 18.0, "coefficient_at_300_K_cm³_per_s": 1.7e-06, "cross_section_cm²": {"150 K": 3.5e-13, "450 K": 1.5e-13}, "its_activation_energy_near_300_K_eV": -0.02}}, "hole_capture": {"reaction": "C_O–Ti_Hf(+1) + h⁺ → C_O–Ti_Hf(+2)", "centre": "repulsive", "energy_released_eV": {"HSE06": 3.56, "DD-r²SCAN": 3.78, "HISS": 4.18, "r²SCAN": 2.59}, "Marcus's_barrier_eV": {"HSE06": 0.38, "DD-r²SCAN": 0.45, "HISS": 0.69, "r²SCAN": 0.1}, "emitted_light_eV": {"HSE06": 1.46, "DD-r²SCAN": 1.7, "HISS": 1.9, "r²SCAN": 0.74}, "its_width_at_0_K_eV": {"HSE06": 0.46, "DD-r²SCAN": 0.47, "HISS": 0.48, "r²SCAN": 0.45}, "absorbed_light_that_frees_the_carrier_eV": {"HSE06": 5.21, "DD-r²SCAN": 5.55, "HISS": 5.68, "r²SCAN": 4.27}, "doubts_on_the_cross_section": "With the coupling at C_O–Ti_Hf(+1) instead, HSE06 gives 2.1e-24 cm².", "direct_multiphonon_cross_section_at_300_K_cm²": {"HSE06": 5.9e-23, "DD-r²SCAN": "under 1e-24", "HISS": "under 1e-24", "r²SCAN": 3e-18}, "in_HSE06": {"coupling_eV_per_u½Å": 0.019, "coupling_taken_at": "C_O–Ti_Hf(+2)", "Sommerfeld_factor_at_300_K": 0.016, "coefficient_at_300_K_cm³_per_s": 4.4e-16, "cross_section_cm²": {"150 K": 4.3e-24, "450 K": 5.6e-22}, "its_activation_energy_near_300_K_eV": 0.13}}, "agreement_between_methods": {"the_level_lies": {"in the gap's upper half": "HSE06, DD-r²SCAN, HISS and r²SCAN"}, "the_lower_barrier_on_the_curves_is": {"the electron's": "HSE06, DD-r²SCAN, HISS and r²SCAN"}, "the_electron's_capture_is": {"inverted": "HSE06, DD-r²SCAN, HISS and r²SCAN"}, "the_hole's_capture_is": {"inverted": "HSE06, DD-r²SCAN, HISS and r²SCAN"}, "range_of_λ_among_the_hybrids_as_percent_of_its_mean": 3}, "atoms_in_HSE06": {"orbital_that_takes_the_carrier": "By Löwdin's projections at x = 0.43 and one k-point, which can make like atoms differ, it has 30% on C1 (mostly p), 14% on Zr1 (mostly d), 10% on O2 (mostly p), 8% on Hf1 (mostly d), 7% on Ti1 (mostly d) and 6% on O1 (mostly p), and 2% on the half of the atoms that is furthest from the defect.", "bonds_and_near_distances_that_change_most_Å_from_+2_to_+1": ["O2–C1 1.453 → 2.643", "Zr1–C1 3.463 → 2.587", "Hf2–O1 2.671 → 3.058", "Zr4–C1 3.226 → 2.937", "Zr3–O2 2.350 → 2.074", "Zr2–O2 2.170 → 2.003"], "columns": "atom | place at x = 0, in Å from the defect's middle | move to x = 1, in Å | moments at x = 0 and 1, in μB | Bader charges likewise", "nearest_atoms": ["C1 | 0.02 -0.68 0.31 | 0.31 0.17 -0.69 | 0.00 0.47 | 0.18 -0.36", "Ti1 | -0.91 1.04 0.20 | 0.09 -0.01 0.05 | 0.00 -0.02 | 2.17 2.22", "O1 | -1.24 -0.87 -0.35 | 0.24 0.10 -0.21 | 0.00 0.17 | -1.24 -1.25", "O2 | -0.32 -0.45 1.71 | -0.07 0.20 0.44 | 0.00 0.03 | -1.25 -1.32", "O3 | 0.22 1.94 -1.09 | -0.01 0.11 0.03 | 0.00 0.02 | -1.37 -1.34", "O4 | -2.23 1.68 1.50 | 0.01 0.00 0.00 | 0.00 0.00 | -1.35 -1.35", "O5 | 0.38 2.03 1.44 | 0.01 0.04 0.01 | 0.00 0.00 | -1.36 -1.36", "O6 | -2.44 1.67 -1.05 | 0.04 -0.03 0.02 | 0.00 0.00 | -1.36 -1.37", "Hf1 | 1.82 -2.16 0.27 | 0.01 0.02 -0.05 | 0.00 0.09 | 2.71 2.70", "Zr1 | 1.51 0.75 -2.47 | -0.06 -0.07 0.08 | 0.00 0.12 | 2.72 2.69", "O7 | 3.35 -0.97 -0.55 | 0.06 -0.02 0.01 | 0.00 0.00 | -1.39 -1.39", "O8 | 0.24 -3.03 -1.07 | -0.03 -0.07 -0.02 | 0.00 0.00 | -1.38 -1.38", "O9 | 0.41 -3.11 1.52 | -0.01 0.07 -0.04 | 0.00 0.00 | -1.37 -1.39", "Zr2 | -1.21 -2.11 2.78 | 0.03 0.12 -0.03 | 0.00 0.01 | 2.75 2.74", "Zr3 | 1.47 0.68 2.73 | -0.07 -0.05 0.00 | 0.00 0.01 | 2.75 2.74", "Zr4 | -1.10 -2.05 -2.38 | 0.02 -0.02 -0.04 | 0.00 0.02 | 2.74 2.73", "Hf2 | -3.54 -2.07 0.30 | -0.07 -0.04 0.01 | 0.00 0.00 | 2.77 2.76"]}, "curves_in_HSE06": {"columns": "x | Q in u½Å | the cell's energy in eV above its own minimum, of C_O–Ti_Hf(+2) | of C_O–Ti_Hf(+1). Brackets mark a point that the curve leaves out, as one charge's electrons are changing their state there or before it, and a dash one that wasn't obtained.", "points": ["-0.30 | -1.43 | 2.681 | 4.364", "-0.24 | -1.16 | 1.455 | 3.087", "-0.17 | -0.83 | 0.614 | 2.173", "-0.14 | -0.69 | 0.388 | 1.914", "0.00 | 0.00 | 0.000 | 1.362", "0.14 | 0.68 | 0.168 | 1.333", "0.29 | 1.37 | 0.466 | 1.258", "0.43 | 2.05 | 0.750 | 0.949", "0.57 | 2.74 | 1.000 | 0.576", "0.71 | 3.42 | 1.237 | 0.267", "0.86 | 4.10 | 1.497 | 0.069", "1.00 | 4.79 | 1.810 | 0.000", "1.21 | 5.77 | 2.416 | 0.155", "1.40 | 6.69 | 3.237 | 0.632", "1.57 | 7.54 | (4.288) | 1.449", "1.74 | 8.32 | – | 2.664"]}, "host_crystal": {"primitive_cell_Å": ["0.0000 5.0511 0.0000", "-0.0077 0.0000 5.0781", "5.2654 0.0000 -0.0080"], "supercell_matrix": [[-2, 1, -1], [1, -2, -1], [-1, -2, 1]], "nearest_image_Å": 12.5, "means_over_directions_in_r²SCAN": {"optical_permittivity": 4.88, "static_permittivity": 23.6, "mean_longitudinal_optical_phonon_meV": 83}, "masses_of_one_band_and_valley_in_HSE06": {"electron": {"density_of_states": 1.8, "harmonic_mean": 1.8}, "hole": {"density_of_states": 2.5, "harmonic_mean": 1.7}}}, "notes_on_the_results": {"notes_with_values_in_HSE06_unless_they_name_another_method": ["In C_O–Ti_Hf(+2), C has left its site.", "At the other charge's structure C_O–Ti_Hf(+2) has a lower electronic state than the one whose values are given: by 0.09 eV in DD-r²SCAN (net spin 0 μB) and 0.07 eV in r²SCAN (net spin 0 μB).", "C_O–Ti_Hf(+1) is never the lowest charge (a negative U), by at least 0.25 eV: +2 and -2 are equal at 3.31 eV from the valence band's edge, though their lowest states and its own aren't all on one kind of site.", "When the lowest C_O–Ti_Hf(+2) was given an electron, it relaxed to a state 0.77 eV above the lowest C_O–Ti_Hf(+1).", "In HSE06 and r²SCAN the carrier moves to other atoms on the way to the conduction band, and the curves follow it. Its first orbital might give a lower barrier.", "In HSE06, DD-r²SCAN, HISS and r²SCAN an atom moves by over 0.6 Å, so one straight vibration describes the change only roughly.", "In DD-r²SCAN and HISS the carrier changes its orbital on the defect between the minima. The curves keep to one orbital, so barriers beyond that change are less sure."]}, "run_times": ["HSE06 relaxation and search for lower electronic states in our DFT code, 4 runs (144 atoms): 30 to 48 s each on one H100.", "HSE06 in our DFT code: both charges' relaxations, the points of both curves, and the searches for lower electronic states (144 atoms): 328 s on one H100.", "HSE06 relaxation of the perfect supercell, and band edges in the primitive cell, in our DFT code (144 atoms): 24 s on one H200.", "HSE06 electron–phonon couplings with the band edges in our DFT code (144 atoms): 145 s on one H100.", "DD-r²SCAN in our DFT code: both charges' relaxations, the points of both curves, and the searches for lower electronic states (144 atoms): 391 s on one H100.", "DD-r²SCAN relaxation of the perfect supercell, and band edges in the primitive cell, in our DFT code (144 atoms): 24 s on one H200.", "HISS in our DFT code: both charges' relaxations, the points of both curves, and the searches for lower electronic states (144 atoms): 514 s on one H100.", "HISS relaxation of the perfect supercell, and band edges in the primitive cell, in our DFT code (144 atoms): 34 s on one H200.", "r²SCAN in our DFT code: both charges' relaxations, the points of both curves, and the searches for lower electronic states (144 atoms): 1,619 s on 32 vCPUs (Intel Xeon 6975P-C).", "r²SCAN relaxation of the perfect supercell, and band edges in the primitive cell, in our DFT code (144 atoms): 17 s on 32 vCPUs (AMD EPYC)."]}